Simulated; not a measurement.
{"formula": "Sc3NiPd", "space_group": "P2_1/m", "property": "electric field gradients and quadrupole couplings", "method": {"name": "r²SCAN", "program": "our DFT code", "known_error": "In our tests on 74 crystals, 83 quadrupole couplings of various elements lay typically 10% from the measured ones, and within 25% four times in five, though small ones can be far off."}, "notes": ["The gradients are for atoms at rest. Vzz is the tensor's principal value of largest size. A coupling is the size of eQVzz/h, for the isotope's tabulated quadrupole moment Q (Stone, IAEA, INDC(NDS)-0833, 2021). A site's number counts its element's sites in the structure's order.", "The gradient at Pd is what is left of large parts that cancel. In our repeats of gradients over 0.3 × 10²¹ V/m² that passed our other checks, our DFT code's and VASP's sizes differed by over a quarter at 3 of 36 sites of Pd and 12 of 55 of Pt.", "The gradient at Ni is less sure than the known error says. In our repeats of gradients over 0.3 × 10²¹ V/m² that passed our other checks, our DFT code's and VASP's sizes differed by over a quarter at 17 of 48 sites of Ni and 12 of 44 of Ir, against 4% of all others."], "caution": "Some of these results are doubtful; see the notes after them.", "values": {"sites": {"Sc1": {"Vzz_1e21_V_per_m2": 1.17, "asymmetry": 0.43, "Vzz_axis": "at 68° to its shortest bond (to Ni)", "isotope": "45Sc", "quadrupole_coupling_size_MHz": 6.22, "highest_NQR_line_MHz": 1.31}, "Sc2": {"Vzz_1e21_V_per_m2": 1.34, "asymmetry": 0.73, "Vzz_axis": "towards a neighbouring Pd", "isotope": "45Sc", "quadrupole_coupling_size_MHz": 7.11, "highest_NQR_line_MHz": 1.44}, "Sc3": {"Vzz_1e21_V_per_m2": -2.0, "asymmetry": 0.38, "Vzz_axis": "towards a neighbouring Ni", "isotope": "45Sc", "quadrupole_coupling_size_MHz": 10.7, "highest_NQR_line_MHz": 2.25}, "Ni": {"Vzz_1e21_V_per_m2": -7.48, "asymmetry": 0.66, "isotope": "61Ni", "quadrupole_coupling_size_MHz": 29.3, "highest_NQR_line_MHz": 15.7}, "Pd": {"Vzz_1e21_V_per_m2": -8.81, "asymmetry": 0.21, "isotope": "105Pd", "quadrupole_coupling_size_MHz": 141, "highest_NQR_line_MHz": 41.8}}}, "structure": {"cell": {"a": 6.593, "b": 4.264, "c": 7.098, "beta": 107.67}, "sites": [["Sc", "2e", 0.0601, 0.25, 0.2254], ["Sc", "2e", 0.3209, 0.25, 0.9172], ["Sc", "2e", 0.657, 0.25, 0.4224], ["Ni", "2e", 0.0623, 0.25, 0.5848], ["Pd", "2e", 0.6976, 0.25, 0.8353]], "relaxed_in": "r²SCAN", "starting_structure": "a calculated one from the Alexandria database"}, "ground_state": {"method": "r²SCAN", "program": "our DFT code", "energy_above_hull_meV_per_atom": 38, "magnetic_order": "none"}, "notes_on_the_results": {"notes": ["At Ni and Pd, a coarser mesh of k-points may change the gradient by up to a quarter, or by 0.04 × 10²¹ V/m² where it is small."]}, "run_times": {"this_property": ["Our DFT code, r²SCAN single point with electric field gradients, 2 runs (10 atoms): 22 s (1,008 k-points) and 56 s (2,112 k-points) on 16 vCPUs (AMD EPYC)."]}}